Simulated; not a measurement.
{"formula": "Hf3Mo2Zn", "space_group": "Cmmm", "property": "Bader charges", "method": {"name": "r²SCAN, with Bader's analysis of the density", "program": "our DFT code", "known_error": "In our tests on over 100 crystals, our DFT code's and VASP's mean charges of an element differed by 0.01 e in the median, and by about 0.3 e at most, in perchlorates, where our DFT code's match a calculation with all the electrons."}, "notes": ["A Bader charge is not an oxidation state: in a salt it's usually smaller, and in an alloy it also counts how the atoms share the space.", "Our own script averages the atoms' charges, and gives any maximum of the density on a bond between two like atoms of a non-metal or metalloid to those atoms.", "Electrons between the atoms, as in an electride, count as an atom's unless the density has a maximum there.", "The values leave out spin–orbit coupling."], "structure": {"cell": {"a": 4.667, "b": 13.699, "c": 3.398}, "sites": [["Hf", "2a", 0, 0, 0], ["Hf", "4i", 0, 0.3275, 0], ["Mo", "4j", 0, 0.1625, 0.5], ["Zn", "2c", 0.5, 0, 0.5]], "relaxed_in": "r²SCAN", "starting_structure": "a calculated one from the Alexandria database"}, "values": {"mean_charges_e": {"Hf": 1.1, "Mo": -1.16, "Zn": -0.98}, "mean_basin_volumes_Å3": {"Hf": 15.3, "Mo": 21.9, "Zn": 18.9}}, "ground_state": {"method": "r²SCAN", "program": "our DFT code", "energy_above_hull_meV_per_atom": 81, "magnetic_order": "none"}, "run_times": {"this_property": ["Our DFT code, r²SCAN single point with Bader charges (6 atoms, 864 k-points): 43 s on 4 vCPUs (AMD EPYC)."]}}